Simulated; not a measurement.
{"formula": "RbNa2BO3", "space_group": "Pmmn", "property": "point defect", "of": {"defect": "B vacancy"}, "method": {"name": "r²SCAN supercell at one k-point, searched from several starting structures in PBEsol, corrected for its size, and set against HSE06's band edges", "program": "VASP 6.6.1, with our DFT code for the band edges and the permittivity, and pydefect 0.10.1 for the correction", "known_error": "This sort of defect wasn't checked systematically, but donors' levels deeper than 0.1 eV were 0.4 eV from measured ones on average, and anion vacancies' 0.6 eV, and localised holes were up to 0.8 eV too deep; formation energies were 0.5 eV off for Schottky and Frenkel pairs, nearly all in halides, and a like calculation of neutral oxygen vacancies was 0.8 eV off."}, "notes": ["Charges from +3 to −3 were calculated, in a supercell of 56 atoms whose images lie 10.0 Å apart. There, at one mean-value k-point, away from Γ, VASP relaxed 41 defect structures with PBEsol, and then, with r²SCAN, the best at each charge that the defect held. A relaxation stops, often at its first step in the second functional, once it is predicted to gain under 4 meV more in the first or 8 meV in the second, and that gain is counted. One that runs out of steps may have up to 50 meV left. The size correction (after Kumagai and Oba) uses a static permittivity of 6.0 to 7.1 by axis.", "At a charge of −1 or above, the vacancy's holes can bond the anions around it in many ways. So further starting structures brought those anions together, or moved one towards the empty site. The most promising new structures, if any, were also relaxed in r²SCAN, and count where it finds them clearly lower. A still lower one isn't ruled out.", "The remaining notes are on the crystal's structure and ground state.", "The gap in r²SCAN is typically 20 to 30% too narrow, by our tests."], "caution": "Some of these results are doubtful; see the notes after them.", "structure": {"origin_choice": 2, "cell": {"a": 5.668, "b": 6.084, "c": 5.526}, "sites": [["Rb", "2a", 0.25, 0.25, 0.1104], ["Na", "4e", 0.25, 0.5187, 0.6343], ["B", "2b", 0.25, 0.75, 0.2133], ["O", "2b", 0.25, 0.75, 0.9639], ["O", "4f", 0.5398, 0.25, 0.655]], "relaxed_in": "r²SCAN", "starting_structure": "a measured one from the Crystallography Open Database"}, "values": {"host_band_gap_eV": 4.85, "stable_charges": [-1, -2, -3], "further_charges_may_be_stable": true, "transition_levels": [{"charges": "-1/-2", "above_valence_band_eV": null, "below_conduction_band_eV": null}, {"charges": "-2/-3", "above_valence_band_eV": 4.66, "below_conduction_band_eV": 0.2, "kind": "hole localised at the defect"}], "formation_energy_with_fermi_level_at_valence_band_top_eV": {"+1": 0.27, "0": 1.81, "-1": null, "-2": 6.96, "-3": 11.62}, "formation_energy_with_fermi_level_in_mid_gap_eV": null, "growth_for_these_energies": {"favours_the_defect": "most", "chemical_potentials_from_elements_at_0_K_eV": {"B": -7.56}, "in_equilibrium_with": ["O₂ gas at 1000 K and 1 bar", "solid Rb₃BO₃ (structure by analogy)", "solid Na₂O from the Materials Project"]}, "opposite_growth": {"chemical_potentials_from_elements_at_0_K_eV": {"B": -0.08}, "in_equilibrium_with": ["solid Na₃B₂₀ from the Materials Project", "solid B₆O from the Materials Project", "solid RbBO₂ from the Materials Project"], "adds_to_formation_energy_eV": 7.48}, "unpaired_electrons": {"-1": 2, "-2": 1, "-3": 0}}, "ground_state": {"method": "r²SCAN", "program": "our DFT code", "energy_above_hull_meV_per_atom": 0, "magnetic_order": "none"}, "notes_on_the_results": {"notes": ["Aligned by the mean electrostatic potential, HSE06's valence-band top lies 0.83 eV below r²SCAN's, and its conduction-band bottom 0.16 eV above r²SCAN's, whose gap is 3.86 eV with the supercell's settings. Unless it is said below, a deep level stays put while those edges move, so its depth changes by that edge's shift.", "At the level (−2/−3) the hole is localised on a pair of O that were 3.13 Å apart. Its energy is taken from the orbital that it empties, in the distorted cell with that orbital filled, since r²SCAN would spread it out, and moves with the valence-band top from r²SCAN to HSE06.", "At a charge of −3, its 3 nearest O (at first 1.39 Å away) move about 0.55 Å outwards. At a charge of −1, with two unpaired electrons and 93% of the atoms' spin on three O, its 3 nearest O (at first 1.39 Å away) move about 0.3 Å outwards. At a charge of 0, with one unpaired electron and 87% of the atoms' spin on two O, its 3 nearest O (at first 1.39 Å away) move by up to 0.3 Å outwards and 0.5 Å inwards, and two O have formed a bond of 1.45 Å. At a charge of +1, one O atom nearby moves 1.2 Å, into the empty site, and then has 2 O at 1.47 Å. At a charge of −2 the defect has the localised hole. It is shared by two O, which close from 3.13 to 2.84 Å and hold 45% and 43% of its orbital.", "The following capture's numbers are only for information, and aren't settled, since the energy of one of its two charges isn't. At a charge of −1 the defect can capture a hole from the valence-band top, which frees 2.43 eV. The atoms then move, by 8.0 amu^½ Å in mass-weighted distance, and give 1.92 eV to phonons, so the emission peaks at 0.52 eV. Of that relaxation, 0.48 eV is the correction for the cell's size, mostly for the ions' polarisation beyond it. The motion and its forces are only those within the cell. By the forces that set off that motion, the phonons' mean energy is 14 meV, and so the Huang–Rhys factor is 136. That makes the band 0.39 eV wide at half its height in the cold, and 0.75 eV at 300 K. The two states' parabolas cross 0.03 eV up, which is the classical barrier to capture without light. Any error in HSE06's gap passes into these energies.", "At a charge of −1 the second hole comes out 1.94 eV less deep than the first, but from plain r²SCAN, which tends to spread such carriers. So that charge may well lie lower, and its energy and levels aren't settled. That charge may be the lowest in mid-gap, so the energy there isn't settled. By this method a hole also traps itself in the perfect crystal, by 0.66 eV, so no more than the rest of its depth binds it to the defect. Whether a charge more positive than −1 is stable isn't known, since that turns on an energy that this method can't give.", "These numbers aren't settled, and are only for information. With the Fermi level at the valence-band top, the formation energy came out at 4.25 eV at a charge of −1. Counted from the valence-band top, the runs put the level (+1/0) at 1.54 eV, the level (0/−1) at 2.43 eV and the level (−1/−2) at 2.72 eV. In mid-gap the formation energy came out at 1.81 eV.", "O₂ is taken as no richer than at 1000 K and 1 bar, and all else is at 0 K. With the Fermi level less than 1.37 eV below the conduction-band bottom its energy is below zero, so it would form until it had pushed the Fermi level back.", "The size correction reaches 3.3 eV, so the energy at a charge of −3 is less sure. Each charge's spin was chosen at a k-point that splits degenerate levels, and in PBEsol unless another came close there, so a higher one may be the true one. Only the nearest neighbours are listed, so longer bonds may be left out. HSE06 often makes so wide a gap too narrow, by a few tenths of an eV or, in the widest, by over 2 eV, so levels may lie further from one edge or both than is given, and one just inside the true gap may be missed. The edges' error also passes into the formation energies of charged states, and of those with a shallow or localised carrier."]}, "run_times": {"this_property": ["Our DFT code, r²SCAN single point (14 atoms, 54 k-points): 8 s on 4 vCPUs (AMD EPYC).", "Our DFT code, HSE06 single point (14 atoms, 36 k-points): 22 s on 16 vCPUs (AMD EPYC).", "Our DFT code, r²SCAN single point with band energies (14 atoms, 108 k-points, bands at 4 k-points): 9 s on 4 vCPUs (AMD EPYC).", "Our DFT code, r²SCAN DFPT Γ-point phonons, permittivity and Born charges with their ground state (14 atoms, 54 k-points, further k-points of its own for the field's response): 25 s on 16 vCPUs (AMD EPYC).", "pydefect, finite-size charge corrections, 48 runs: 2 to 4 s each on 4 vCPUs, summing to 1.9 min.", "Its runs, timed or not, include those on the perfect crystal, and any on an element, but not those behind its hull of competing phases."]}}